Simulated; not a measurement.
{"formula": "Na2TlLaCl6", "space_group": "R3", "property": "orbital make-up of the electronic states", "method": {"name": "r²SCAN+rVV10, with Löwdin's projections of the states", "program": "our DFT code", "known_error": "In our tests on 61 crystals, our DFT code and VASP agreed within 0.05 eV on a centre and 1 point on a share nine times in ten, but another choice of orbitals often changes a share by 10 to 60% of itself, and typically moves a centre by 0.1 eV, or by 0.3 for an early metal's d and 0.7 for a metal's p."}, "notes": ["Our DFT code projects the states on free atoms' orbitals, made orthogonal by Löwdin's method, and our own script averages over energy, so counts and shares are approximate.", "A shell's centre is the mean energy of the middle 80% of its filled states, over all its element's atoms, and its marks are the means around their 10% and 90% points. Its count includes its share of the bonds, so a formally empty shell has one too.", "Energies are from the valence-band top, and states are counted down to −12 eV, or −17 for Tl 6s, Tl 6p, La 5d and Cl 3p. A shell may have gaps between its marks, so its centre is a mean and needn't be a level. Weight in a distant band can pull a mark far out, and the centre too.", "The shares of the highest filled and the lowest empty state are means over any states that are degenerate with them. Those within 0.3 eV can differ, since a flatter band nearby can outweigh that state.", "The rest of the states lies in shells that aren't named, such as most elements' outer s, or in no orbital, as between the atoms. Most metals' empty p shells aren't projected on, so their neighbours' counts and shares take in part of that weight.", "The d shell of La is wide enough to take in part of the neighbours' states, so its weight in the filled states can be too high.", "The f shell of La is empty in the free atom, so its count is mixed in from other states, and its weight in the filled states depends much on the projection.", "r²SCAN puts the empty f levels of La too low, so their share of the lowest empty states can be too high.", "These states are calculated without spin–orbit coupling, which would split Tl 6p.", "The remaining notes are on the crystal's structure and ground state.", "Without spin–orbit coupling, the gap in r²SCAN+rVV10 of a halide of Tl or Pb is typically about 10% too narrow.", "With spin–orbit coupling a gap in r²SCAN+rVV10 is usually too narrow, so it needn't be nearer the real one than the gap without."], "structure": {"cell": {"a": 7.224, "c": 18.984}, "sites": [["Na", "3a", 0, 0, 0], ["Na", "3a", 0, 0, 0.488], ["Tl", "3a", 0, 0, 0.2116], ["La", "3a", 0, 0, 0.6897], ["Cl", "9b", 0.0124, 0.3559, 0.753], ["Cl", "9b", 0.0183, 0.5967, 0.2563]], "relaxed_in": "r²SCAN+rVV10", "starting_structure": "a calculated one from the Alexandria database"}, "values": {"filled_shells": {"Tl 6s": {"electrons_per_atom": 2.0, "centre_eV": -2.69, "lower_mark_eV": -4.0, "upper_mark_eV": -0.1}, "Tl 6p": {"electrons_per_atom": 0.7, "centre_eV": null, "lower_mark_eV": null, "upper_mark_eV": -1.3}, "La 5d": {"electrons_per_atom": 1.5, "centre_eV": null, "lower_mark_eV": null, "upper_mark_eV": -1.5}, "La 4f": {"electrons_per_atom": 0.2, "centre_eV": -1.37, "lower_mark_eV": -2.2, "upper_mark_eV": -0.8}, "Cl 3p": {"electrons_per_atom": 5.6, "centre_eV": -1.65, "lower_mark_eV": -2.6, "upper_mark_eV": -0.9}}, "shares_within_0.3_eV_of_the_valence_band_top_percent": {"Cl 3p": 66, "Tl 6s": 30, "La 5d": 2, "La 4f": 1, "the rest": 1}, "shares_within_0.3_eV_of_the_conduction_band_bottom_percent": {"La 4f": 96, "Cl 3p": 1, "Tl 6p": 1, "La 5d": 1, "the rest": 1}, "shares_of_the_highest_filled_state_percent": {"Cl 3p": 68, "Tl 6s": 28, "La 5d": 2, "La 4f": 1, "the rest": 2}, "shares_of_the_lowest_empty_state_percent": {"La 4f": 97, "Tl 6p": 1, "the rest": 1}}, "ground_state": {"method": "r²SCAN+rVV10", "program": "our DFT code", "energy_above_hull_meV_per_atom": 71, "magnetic_order": "none"}, "notes_on_the_results": {"notes": ["Part of Tl 6p lies far down, among the s bands, which pull its lower mark down to −14.0 eV, and can pull its centre too, which comes out at −4.21 eV, so neither is given as a value.", "Part of La 5d lies far down, among the s bands, which pull its lower mark down to −13.8 eV, and can pull its centre too, which comes out at −3.70 eV, so neither is given as a value."]}, "run_times": {"this_property": ["Our DFT code, r²SCAN+rVV10 single point with density of states (10 atoms, 5×5×5 k-mesh, 10×10×10 k-mesh for the density of states): 49 s on 16 vCPUs (Intel Xeon)."]}}